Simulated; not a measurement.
{"formula": "K3As", "space_group": "P6_3/mmc", "property": "Bader charges", "method": {"name": "r²SCAN+rVV10, with Bader's analysis of the density", "program": "our DFT code", "known_error": "In our tests on over 100 crystals, our DFT code's and VASP's mean charges of an element differed by 0.01 e in the median, and by about 0.3 e at most, in perchlorates, where our DFT code's match a calculation with all the electrons."}, "notes": ["A Bader charge is not an oxidation state: in a salt it's usually smaller, and in an alloy it also counts how the atoms share the space.", "Our own script averages the atoms' charges, and gives any maximum of the density on a bond between two like atoms of a non-metal or metalloid to those atoms."], "caution": "The crystal's structure or ground state is in some doubt; see the notes after the results.", "values": {"mean_charges_e": {"K": 0.69, "As": -2.08}, "mean_basin_volumes_Å3": {"K": 26.7, "As": 65.4}}, "structure": {"cell": {"a": 5.748, "c": 10.164}, "sites": [["K", "2b", 0, 0, 0.25], ["K", "4f", "1/3", "2/3", 0.5816], ["As", "2c", "1/3", "2/3", 0.25]], "relaxed_in": "r²SCAN+rVV10", "starting_structure": "a measured one from the Crystallography Open Database"}, "ground_state": {"method": "r²SCAN+rVV10", "program": "our DFT code", "energy_above_hull_meV_per_atom": 0, "magnetic_order": "none"}, "notes_on_the_results": {"notes": ["The remaining notes are on the crystal's structure and ground state.", "At its size, the gap in r²SCAN+rVV10 is typically 20 to 40% too narrow, by our tests, and can be under half the real one."]}, "run_times": {"this_property": ["Our DFT code, r²SCAN+rVV10 single point with Bader charges (8 atoms, 196 k-points): 14 s on 4 vCPUs (AMD EPYC)."]}}